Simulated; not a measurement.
{"formula": "MgTi4Rh5", "space_group": "P4/mmm", "property": "electric field gradients and quadrupole couplings", "method": {"name": "r²SCAN", "program": "dft", "known_error": "In our tests on 74 crystals, 83 quadrupole couplings of various elements lay typically 10% from the measured ones, and within 25% four times in five, though small ones can be far off."}, "notes": ["The gradients are for atoms at rest. Vzz is the tensor's principal value of largest size. A coupling is the size of eQVzz/h, for the isotope's tabulated quadrupole moment Q (Stone, IAEA, INDC(NDS)-0833, 2021). A site's number counts its element's sites in the structure's order."], "caution": "Some of these results are doubtful; see the notes after them.", "structure": {"cell": {"a": 3.126, "c": 15.147}, "sites": [["Mg", "1a", 0, 0, 0], ["Ti", "2g", 0, 0, 0.1996], ["Ti", "2g", 0, 0, 0.4013], ["Rh", "1d", 0.5, 0.5, 0.5], ["Rh", "2h", 0.5, 0.5, 0.1092], ["Rh", "2h", 0.5, 0.5, 0.3026]], "relaxed_in": "r²SCAN", "starting_structure": "a calculated one from the Alexandria database"}, "values": {"sites": {"Mg": {"Vzz_1e21_V_per_m2": -0.09, "asymmetry": 0.0, "isotope": "25Mg", "quadrupole_coupling_size_MHz": 0.447, "highest_NQR_line_MHz": 0.134}, "Ti1": {"Vzz_1e21_V_per_m2": 0.98, "asymmetry": 0.0, "Vzz_axis": "along c", "isotope": "49Ti", "quadrupole_coupling_size_MHz": 5.83, "highest_NQR_line_MHz": 1.25}, "Ti2": {"Vzz_1e21_V_per_m2": 0.54, "asymmetry": 0.0, "Vzz_axis": "along c", "isotope": "49Ti", "quadrupole_coupling_size_MHz": 3.22, "highest_NQR_line_MHz": 0.69}, "Rh1": {"Vzz_1e21_V_per_m2": -1.89, "asymmetry": 0.0}, "Rh2": {"Vzz_1e21_V_per_m2": -3.05, "asymmetry": 0.0}, "Rh3": {"Vzz_1e21_V_per_m2": -3.21, "asymmetry": 0.0}}}, "ground_state": {"method": "r²SCAN", "program": "dft", "energy_above_hull_meV_per_atom": 21, "magnetic_order": "none"}, "notes_on_the_results": {"notes": ["At Mg, Rh1, Rh2 and Rh3, a coarser mesh of k-points may change the gradient by up to a quarter, or by 0.04 × 10²¹ V/m² where it is small."]}, "run_times": {"this_property": ["r²SCAN single point with electric field gradients (10 atoms, 2,704 k-points): 23 s on 16 vCPUs (AMD EPYC).", "r²SCAN single point with electric field gradients (10 atoms, 1,200 k-points): 33 s on 4 vCPUs (AMD EPYC).", "Together these used 8.3 vCPU-minutes."]}}